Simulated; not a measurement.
{"material": "Ir2Al9", "space_group": "P2_1/c (14)", "method": "Plane-wave PAW DFT in our DFT code, on a perfect, fully ordered crystal, which may really be disordered, or stable only at another pressure or temperature. The main method, r²SCAN, relaxed it at 0 K within its space group, and searched its primitive cell for a lower electronic or magnetic state. Its Fermi surface is in r²SCAN, PBEsol, LAK (the meta-GGA of Lebeda, Aschebrock and Kümmel), HSE06 and r²SCAN with spin–orbit coupling, all from that structure and any moments, with no further search. Spin–orbit coupling is left out unless it's named. The interpolated bands were cut into sheets at a row of energies, for a thermal mean at 295 K, and Chambers's formula was summed over the electrons' semiclassical orbits on them, without magnetic breakdown. Except in any section on phonons, the scattering isn't calculated. Every state is assumed to have either the same mean free path λ or the same relaxation time, whose size then cancels from the weak-field Hall coefficient. In r²SCAN with spin–orbit coupling the sheets are the program's coarser ones, since the run with the usual ones failed. The Hall tensors for assumed scattering in r²SCAN with spin–orbit coupling, at 295 K, and any bands' parts of them, come instead from further runs, in which our own code summed the weak-field limit of Chambers's formula over the sheets' triangles, with no orbits. Those sheets were cut at the usual accuracy, though in r²SCAN with spin–orbit coupling without the program's optional refinement.", "definitions": "The Hall tensor R is that of E = (R B) × J, and is negative for electrons. Its mean is a third of its trace. The Hall density is 1/|eR|, from that mean, and counts the carriers only for a single round pocket. ρλ is the resistivity times an equal path, and its mean is that of the mean conductivity. The Hall mobility is the size of the mean R over the mean resistivity, so in an anisotropic metal it mixes directions. It's left out where the anisotropy is extreme, or puts it above the mobility for every choice of axes. The ballistic conductance is per area of the named plane. x lies along a, y in the plane of a and b, and z at right angles to both.", "tests": "Our tests, as shares of a Hall tensor's largest component (or of 0.5e-10 m³/C, if that is more), for assumed scattering: in the main method, finer meshes and sheets moved about 4,000 metals' tensors at 0 K by a median 0.3%, about one in 100 by over 10%, and the worst by 56%. Our own sum over the triangles stands in for the orbits where the usual sheets failed, where ρλ differs over tenfold between directions, or where the tensors at 0 and 295 K lie very far apart. In PBEsol, VASP with BoltzTraP2 repeated 131 cells of up to 8 atoms within a median 2.5% for equal paths and 5% for equal times, though a tenth were over about 20% off, and the worst 73%. The finer settings moved the mean transverse magnetoresistance at 100 T nm by a median 0.3% of itself and up to 20%, where it's over 0.001%. HSE06's k-mesh is twice as coarse as the others', and neither it nor the phonons' meshes were tested.", "lab_check": "Our Hall coefficients missed their lab check, which was fixed beforehand for equal paths. In 15 nonmagnetic compounds at room temperature, two of them silicides and none an aluminide, the main method's differed from the measured ones by a median 59%, with one sign wrong, and 5 of 14 elements' signs were wrong too. For equal times the compounds' differed by 57%, with no sign wrong. With the phonons' own scattering they differed by 39%, with no sign wrong, in the 14 that gave a value. Most of the measurements are of films or were read off figures, and three doubtful ones were left out. Other studies of three of our worst misses, which we looked for only afterwards, differ from those used by up to tenfold and lie nearer to ours, so these figures may overstate our errors up to twofold.", "series": ["The Al–Ir system: Hall coefficients", "Crystals in P2_1/c with 2+4+4+4+4 Al and 4 X in the primitive cell: Hall coefficients"], "doubts": ["Some of these results are doubtful; see the notes after them."], "with_the_phonons'_scattering": "Its phonons weren't calculated, so its stability is unchecked too.", "Hall_coefficient_at_295_K_for_assumed_scattering_1e-10_m3_C": {"r²SCAN": {"equal_mean_free_paths": {"xx": 1.38, "xz": -3.47, "yy": 2.29, "zx": -2.49, "zz": 3.89, "mean": 2.52}, "equal_relaxation_times": {"xx": -2.71, "xz": 0.416, "yy": 2.48, "zx": -0.098, "zz": 2.58, "mean": 0.787}}, "PBEsol": {"equal_mean_free_paths": {"xx": 1.95, "xz": -3.95, "yy": 2.66, "zx": -2.81, "zz": 4.91, "mean": 3.17}, "equal_relaxation_times": {"xx": -1.95, "xz": 0.542, "yy": 2.44, "zx": 0.023, "zz": 3.03, "mean": 1.18}}, "LAK": {"equal_mean_free_paths": {"xx": 1.27, "xz": -3.64, "yy": 2.5, "zx": -2.6, "zz": 3.56, "mean": 2.44}, "equal_relaxation_times": {"xx": -2.8, "xz": 0.309, "yy": 2.87, "zx": -0.192, "zz": 2.44, "mean": 0.833}}, "HSE06": {"equal_mean_free_paths": {"xx": 1.76, "xz": -5.87, "yy": 4.0, "zx": -3.84, "zz": 3.46, "mean": 3.07}, "equal_relaxation_times": {"xx": -3.14, "xz": -0.638, "yy": 5.14, "zx": -0.825, "zz": 3.2, "mean": 1.73}}, "r²SCAN with spin–orbit coupling": {"equal_mean_free_paths": {"xx": 0.038, "xz": -2.73, "yy": 2.16, "zx": -1.93, "zz": 4.01, "mean": 2.07}, "equal_relaxation_times": {"xx": -2.56, "xz": 1.68, "yy": 2.06, "zx": 0.827, "zz": 2.67, "mean": 0.727}}}, "its_mean_for_equal_paths": {"sign": "All 5 methods with a value have it positive, though they share that assumption.", "range_across_methods_1e-10_m3_C": 1.1, "as_percent_of_their_mean_size": 41.0}, "from_that_mean": {"r²SCAN": {"sign": "as of holes", "Hall_density_1e22_per_cm3": 2.48, "Hall_density_per_atom": 0.4, "Hall_mobility_for_each_nm_of_path_cm2_V_s": 0.847}, "PBEsol": {"sign": "as of holes", "Hall_density_1e22_per_cm3": 1.97, "Hall_density_per_atom": 0.318, "Hall_mobility_for_each_nm_of_path_cm2_V_s": 1.09}, "LAK": {"sign": "as of holes", "Hall_density_1e22_per_cm3": 2.56, "Hall_density_per_atom": 0.412, "Hall_mobility_for_each_nm_of_path_cm2_V_s": 0.817}, "HSE06": {"sign": "as of holes", "Hall_density_1e22_per_cm3": 2.03, "Hall_density_per_atom": 0.328, "Hall_mobility_for_each_nm_of_path_cm2_V_s": 0.987}, "r²SCAN with spin–orbit coupling": {"sign": "as of holes", "Hall_density_1e22_per_cm3": 3.02, "Hall_density_per_atom": 0.487, "Hall_mobility_for_each_nm_of_path_cm2_V_s": 0.671}}, "by_band_in_r²SCAN_for_equal_paths": {"about": "The bands near the Fermi level, upwards in energy, but for those with next to no part. Two that a screw axis sticks together on a face of the zone count as one.", "bands": [{"percent_of_the_conductivity": 5.6, "part_of_the_mean_Hall_coefficient_1e-10_m3_C": 2.72}, {"percent_of_the_conductivity": 94.4, "part_of_the_mean_Hall_coefficient_1e-10_m3_C": -0.197}]}, "magnetoresistance": {"about": "The rise of the resistivity in a field, in % and to no finer than 0.001, for equal paths. It depends only on the field times the path. A mean is over fields and currents along x, y and z. These values have no lab check.", "transverse_mean": {"r²SCAN": {"100 T nm": 2.6, "1000 T nm": 57.0}, "PBEsol": {"100 T nm": 2.8, "1000 T nm": 59.0}, "LAK": {"100 T nm": 2.5, "1000 T nm": 56.0}, "HSE06": {"100 T nm": 2.0, "1000 T nm": 51.0}, "r²SCAN with spin–orbit coupling": {"100 T nm": 2.8, "1000 T nm": 67.0}}, "longitudinal_mean": {"r²SCAN": {"100 T nm": 1.3, "1000 T nm": 25.0}, "PBEsol": {"100 T nm": 1.5, "1000 T nm": 27.0}, "LAK": {"100 T nm": 1.3, "1000 T nm": 25.0}, "HSE06": {"100 T nm": 1.0, "1000 T nm": 23.0}, "r²SCAN with spin–orbit coupling": {"100 T nm": 1.1, "1000 T nm": 21.0}}, "in_r²SCAN_at_100_T_nm": {"field along x": {"current along x": 1.0, "current along y": 1.9, "current along z": 2.9}, "field along y": {"current along x": 2.7, "current along y": 1.5, "current along z": 3.6}, "field along z": {"current along x": 1.9, "current along y": 2.5, "current along z": 1.5}}}, "Fermi_surface": {"r²SCAN": {"rho_lambda_1e-16_ohm_m2": {"xx": 22.4, "xz": -0.0528, "yy": 40.9, "zx": -0.0528, "zz": 31.3, "mean": 29.7}, "mean_speed_1e5_m_s": 5.91, "ballistic_conductance_1e15_S_m2": {"(001)": 0.252, "(100)": 0.301, "(010)": 0.205, "(110)": 0.261, "(101)": 0.267, "(011)": 0.219, "(111)": 0.258}}, "PBEsol": {"rho_lambda_1e-16_ohm_m2": {"xx": 21.6, "xz": -0.018, "yy": 41.3, "zx": -0.018, "zz": 30.5, "mean": 29.1}, "mean_speed_1e5_m_s": 5.59, "ballistic_conductance_1e15_S_m2": {"(001)": 0.259, "(100)": 0.311, "(010)": 0.205, "(110)": 0.267, "(101)": 0.275, "(011)": 0.223, "(111)": 0.263}}, "LAK": {"rho_lambda_1e-16_ohm_m2": {"xx": 22.4, "xz": -0.139, "yy": 41.3, "zx": -0.139, "zz": 31.7, "mean": 29.9}, "mean_speed_1e5_m_s": 5.98, "ballistic_conductance_1e15_S_m2": {"(001)": 0.25, "(100)": 0.301, "(010)": 0.203, "(110)": 0.261, "(101)": 0.266, "(011)": 0.218, "(111)": 0.257}}, "HSE06": {"rho_lambda_1e-16_ohm_m2": {"xx": 22.3, "xz": 0.307, "yy": 45.4, "zx": 0.307, "zz": 34.0, "mean": 31.1}, "mean_speed_1e5_m_s": 6.44, "ballistic_conductance_1e15_S_m2": {"(001)": 0.236, "(100)": 0.299, "(010)": 0.189, "(110)": 0.251, "(101)": 0.257, "(011)": 0.204, "(111)": 0.244}}, "r²SCAN with spin–orbit coupling": {"rho_lambda_1e-16_ohm_m2": {"xx": 23.1, "xz": 0.37, "yy": 43.3, "zx": 0.37, "zz": 32.3, "mean": 30.8}, "mean_speed_1e5_m_s": 5.53, "ballistic_conductance_1e15_S_m2": {"(001)": 0.243, "(100)": 0.29, "(010)": 0.196, "(110)": 0.251, "(101)": 0.257, "(011)": 0.21, "(111)": 0.247}}}, "at_0_K": {"Hall_coefficient_1e-10_m3_C": {"r²SCAN": {"equal_mean_free_paths": {"xx": 1.03, "xz": -3.87, "yy": 1.31, "zx": -2.77, "zz": 3.31, "mean": 1.88}, "equal_relaxation_times": {"xx": -3.04, "xz": -0.018, "yy": 2.02, "zx": -0.304, "zz": 2.0, "mean": 0.33}}}, "largest_change_of_a_component_with_finer_meshes_and_sheets_in_r²SCAN": {"equal_mean_free_paths": {"1e-10_m3_C": 0.01, "percent_of_the_largest_component": 0.3}, "equal_relaxation_times": {"1e-10_m3_C": 0.011, "percent_of_the_largest_component": 0.4}}}, "copper_calculated_likewise": {"Hall_coefficient_at_295_K_1e-10_m3_C": {"with_the_phonons'_scattering": {"r²SCAN": -0.399, "PBEsol": -0.389, "RPBE": -0.477}, "equal_mean_free_paths": {"r²SCAN": -0.357, "PBEsol": -0.358, "LAK": -0.35, "HSE06": -0.375}, "equal_relaxation_times": {"r²SCAN": -0.452, "PBEsol": -0.453, "LAK": -0.444, "HSE06": -0.472}}, "transverse_magnetoresistance_at_100_T_nm_percent": {"r²SCAN": 0.027, "PBEsol": 0.027, "LAK": 0.027, "HSE06": 0.028}}, "structure_in_r²SCAN": {"conventional_cell": {"lengths_A": [6.3578, 6.4373, 8.7078], "angles_deg": [90.0, 95.15, 90.0]}, "primitive_vectors_A": [[6.3578, 0.0, 0.0], [0.0, 6.4373, 0.0], [-0.7811, 0.0, 8.6727]], "fractional_sites": [["Ir", 0.2637, 0.1234, 0.8312], ["Ir", 0.7363, 0.6234, 0.6688], ["Ir", 0.7363, 0.8766, 0.1688], ["Ir", 0.2637, 0.3766, 0.3312], ["Al", 0.0, 0.0, 0.0], ["Al", 0.0, 0.5, 0.5], ["Al", 0.0985, 0.7138, 0.2256], ["Al", 0.9015, 0.2138, 0.2744], ["Al", 0.9015, 0.2862, 0.7744], ["Al", 0.0985, 0.7862, 0.7256], ["Al", 0.2144, 0.1046, 0.5393], ["Al", 0.7856, 0.6046, 0.9607], ["Al", 0.7856, 0.8954, 0.4607], ["Al", 0.2144, 0.3954, 0.0393], ["Al", 0.3878, 0.6933, 0.4981], ["Al", 0.6122, 0.1933, 0.0019], ["Al", 0.6122, 0.3067, 0.5019], ["Al", 0.3878, 0.8067, 0.9981], ["Al", 0.4022, 0.0197, 0.2718], ["Al", 0.5978, 0.5197, 0.2282], ["Al", 0.5978, 0.9803, 0.7282], ["Al", 0.4022, 0.4803, 0.7718]]}, "notes_on_the_results": {"doubts": ["In HSE06 the program warned of a possible lower state, with a gap or unpaired spins, though true metals can get that warning too. None was searched for.", "For a field along at least one axis, the Hall coefficient's sign depends on the scattering."]}, "run_times": ["r²SCAN relaxation of the crystal, with a search for lower electronic states, in our DFT code (22 atoms): 398 s on 32 vCPUs (AMD EPYC).", "r²SCAN Fermi sheets at 295 K, with their orbits in a magnetic field, in our DFT code (22 atoms): 403 s on 16 vCPUs (AMD EPYC).", "r²SCAN Fermi sheets at 0 K, with their orbits in a magnetic field, in our DFT code, 2 runs (22 atoms): 151 to 219 s each on 16 vCPUs (AMD EPYC, Intel Xeon).", "PBEsol Fermi sheets at 295 K, with their orbits in a magnetic field, in our DFT code (22 atoms): 442 s on 16 vCPUs (AMD EPYC 9755).", "LAK Fermi sheets at 295 K, with their orbits in a magnetic field, in our DFT code (22 atoms): 279 s on 16 vCPUs (Intel Xeon).", "HSE06 Fermi sheets at 295 K, with their orbits in a magnetic field, in our DFT code (22 atoms): 214 s on 16 vCPUs (AMD EPYC).", "r²SCAN with spin–orbit coupling Fermi sheets at 295 K, with their orbits in a magnetic field, in our DFT code, in which at least one calculation stopped for want of memory: 341 s on 16 vCPUs (AMD EPYC).", "r²SCAN with spin–orbit coupling Fermi sheets at 295 K, with their orbits in a magnetic field, in our DFT code (22 atoms): 478 s on 16 vCPUs (Intel Xeon).", "r²SCAN with spin–orbit coupling Fermi sheets at 295 K, for the sum over their triangles, in our DFT code (22 atoms): 169 s on 16 vCPUs (AMD EPYC)."]}